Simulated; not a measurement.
{"formula": "C16H17N3O2", "space_group": "P-1", "property": "relaxed structure and formation energy", "method": {"name": "r²SCAN+rVV10", "program": "dft", "known_error": "On molecular and organic crystals with hydrogen in our tests, none with a Hubbard U, it put 14 formation energies 0.1 eV per atom below their measured enthalpies, and made volumes 5% too small, on average. Its competing phases and elements may have used any of our builds. Put on one zero, their energies agreed within 0.13 meV per atom in nine of ten, but about one magnetic run in fifty ended in another state."}, "notes": ["The hull is built from a list of measured and predicted phases of these elements, in the same method. Most of those were relaxed by a learned potential and then loosely by DFT, which in a few left the potential's cell as it was.", "The formation energy leaves out zero-point energy, which matters with so much hydrogen, and in our tests those of compounds rich in N–H bonds lay 0.06 to 0.19 eV per atom below their measured enthalpies.", "The cohesive energy is relative to free atoms, and not to free molecules.", "An organic compound can lie far above the hull and still keep, since its bonds change only over high barriers.", "The groups are judged by their atoms' distances, and leave out bonds to metals.", "A label such as C1 counts that element's sites, in the structure's order.", "The formation energy is relative to graphite, H₂ molecules, O₂ molecules and N₂ molecules.", "Our list of phases has no other structure of this formula, so none was compared.", "In a crystal of molecules, the gap in r²SCAN+rVV10 was typically 35 to 45% narrower than by G₀W₀ in our tests."], "values": {"formation_energy_eV_per_atom": -0.177, "energy_above_hull_meV_per_atom": 144, "cohesive_energy_eV_per_atom": 5.0, "band_gap_eV": 4.06, "gap_is_direct": false, "least_direct_gap_eV": 4.09, "density_g_per_cm3": 1.37, "volume_Å3_per_atom": 9.02, "magnetic_order": "none", "covalent_groups_of_non_metals_per_formula_unit": {"C15H14N2O": 1, "CH3NO": 1}, "dimensions_of_bonding": 0, "is_polar": false, "nearest_neighbours_Å": {"H–N": 1.01, "C–H": 1.08, "C–O": 1.24, "C–N": 1.33, "C–C": 1.38}, "neighbours": {"C1, C2, C3, C4, C5, C7, C8 and C12": "1 H at 1.08 to 1.09 Å and 2 C at 1.38 to 1.40 Å (C–C–C 119 to 122°)", "C6 and C9": "2 C at 1.39 to 1.40 Å and 1 N at 1.43 Å", "C10 and C14": "3 C at 1.39 to 1.51 Å", "C11": "1 O at 1.25 Å and 2 N at 1.35 and 1.37 Å", "C13": "1 H at 1.10 Å, 1 O at 1.24 Å and 1 N at 1.33 Å (O–C–N 125°)", "C15 and C16": "2 H at 1.09 to 1.10 Å (105 to 106° apart) and 2 C at 1.49 to 1.53 Å (C–C–C 111 to 118°)", "H1, H2, H3, H4, H5, H6, H7, H8, H10, H12, H14, H15 and H17": "1 C at 1.08 to 1.10 Å", "H9, H11, H13 and H16": "1 N at 1.01 to 1.03 Å, facing 1 O at 1.85 to 1.98 Å (N–H···O 151 to 176°)", "O1 and O2": "1 C at 1.24 to 1.25 Å", "N1": "3 C (1 at 1.37 and 2 at 1.43 Å)", "N2 and N3": "2 H at 1.01 to 1.03 Å (118 to 120° apart) and 1 C at 1.33 to 1.35 Å"}, "lowest_mixture_of_other_formulas": [{"formula": "C", "share_of_atoms": 0.395}, {"formula": "NH3·H2O", "space_group": "Pbca", "share_of_atoms": 0.368, "formation_energy_eV_per_atom": -0.675}, {"formula": "CH4", "space_group": "I-43m", "share_of_atoms": 0.132, "formation_energy_eV_per_atom": -0.258, "structure_is_from": "the Materials Project"}, {"formula": "NH3", "space_group": "P2_13", "share_of_atoms": 0.105, "formation_energy_eV_per_atom": -0.365, "structure_is_from": "the Materials Project"}], "energy_above_that_mixture_meV_per_atom": 144}, "structure": {"cell": {"a": 8.328, "b": 8.852, "c": 10.249, "alpha": 74.11, "beta": 83.7, "gamma": 70.65}, "sites": [["C", "2i", 0.0263, 0.2748, 0.384], ["C", "2i", 0.0329, 0.7954, 0.4902], ["C", "2i", 0.045, 0.5563, 0.6727], ["C", "2i", 0.0607, 0.7077, 0.9903], ["C", "2i", 0.068, 0.7835, 0.0909], ["C", "2i", 0.1649, 0.7006, 0.4222], ["C", "2i", 0.1764, 0.4623, 0.605], ["C", "2i", 0.1855, 0.5599, 0.9822], ["C", "2i", 0.2013, 0.7105, 0.1813], ["C", "2i", 0.2415, 0.5313, 0.4794], ["C", "2i", 0.3012, 0.8905, 0.2734], ["C", "2i", 0.3172, 0.4869, 0.0742], ["C", "2i", 0.3068, 0.9175, 0.764], ["C", "2i", 0.3273, 0.5624, 0.1743], ["C", "2i", 0.3869, 0.4158, 0.4175], ["C", "2i", 0.4607, 0.4877, 0.2802], ["H", "2i", -0.0041, 0.4979, 0.7685], ["H", "2i", 0.0236, 0.0748, 0.5589], ["H", "2i", 0.0298, 0.103, 0.8997], ["H", "2i", 0.0437, 0.237, 0.0801], ["H", "2i", 0.1308, 0.1992, 0.3336], ["H", "2i", 0.1799, 0.5005, 0.9043], ["H", "2i", 0.1947, 0.8769, 0.7657], ["H", "2i", 0.2309, 0.3301, 0.6493], ["H", "2i", 0.3303, 0.9179, 0.0653], ["H", "2i", 0.3434, 0.3153, 0.4076], ["H", "2i", 0.333, 0.9416, 0.5592], ["H", "2i", 0.4136, 0.371, 0.0681], ["H", "2i", 0.4381, 1.0128, 0.137], ["H", "2i", 0.4353, 0.6108, 0.7494], ["H", "2i", 0.4898, 0.3561, 0.4906], ["H", "2i", 0.482, 0.9945, 0.6335], ["H", "2i", 0.4836, 0.4198, 0.7107], ["O", "2i", 0.3351, 0.9285, 0.3733], ["O", "2i", 0.3598, 0.9235, 0.8701], ["N", "2i", 0.2113, 0.7812, 0.2891], ["N", "2i", 0.3482, 0.9554, 0.1461], ["N", "2i", 0.3763, 0.9572, 0.6419]], "relaxed_in": "r²SCAN+rVV10", "before_relaxation": {"source": "a measured one from the Crystallography Open Database", "space_group": "P-1", "cell": {"a": 8.469, "b": 9.022, "c": 10.314, "alpha": 74.36, "beta": 83.63, "gamma": 70.85}, "sites": [["C", "2i", 0.023, 0.2771, 0.3857], ["C", "2i", 0.0355, 0.7928, 0.4903], ["C", "2i", 0.0463, 0.5585, 0.6692], ["C", "2i", 0.0588, 0.7132, 0.9938], ["C", "2i", 0.0685, 0.7845, 0.0946], ["C", "2i", 0.1654, 0.7014, 0.4225], ["C", "2i", 0.1748, 0.4682, 0.6026], ["C", "2i", 0.1799, 0.5691, 0.9837], ["C", "2i", 0.1998, 0.7125, 0.1818], ["C", "2i", 0.2402, 0.5366, 0.4772], ["C", "2i", 0.303, 0.8849, 0.2758], ["C", "2i", 0.3095, 0.4964, 0.0732], ["C", "2i", 0.3135, 0.915, 0.7648], ["C", "2i", 0.3218, 0.5684, 0.1738], ["C", "2i", 0.3824, 0.4225, 0.4147], ["C", "2i", 0.4538, 0.4913, 0.2782], ["H", "2i", 0.0047, 0.5083, 0.7531], ["H", "2i", 0.0139, 0.095, 0.5491], ["H", "2i", 0.0145, 0.1178, 0.8963], ["H", "2i", 0.0299, 0.2375, 0.068], ["H", "2i", 0.1098, 0.213, 0.3386], ["H", "2i", 0.1737, 0.5199, 0.9146], ["H", "2i", 0.214, 0.873, 0.7653], ["H", "2i", 0.2216, 0.3557, 0.6421], ["H", "2i", 0.341, 0.905, 0.079], ["H", "2i", 0.3434, 0.3337, 0.4059], ["H", "2i", 0.347, 0.935, 0.573], ["H", "2i", 0.3905, 0.3969, 0.0661], ["H", "2i", 0.425, 0.996, 0.141], ["H", "2i", 0.4567, 0.5968, 0.751], ["H", "2i", 0.475, 0.3736, 0.479], ["H", "2i", 0.475, 0.99, 0.631], ["H", "2i", 0.4959, 0.427, 0.7134], ["O", "2i", 0.336, 0.9235, 0.3743], ["O", "2i", 0.3647, 0.9224, 0.869], ["N", "2i", 0.2127, 0.7804, 0.2904], ["N", "2i", 0.3515, 0.9464, 0.1497], ["N", "2i", 0.3791, 0.956, 0.6437]]}}, "measured": ["Measured at 120 K: a = 8.469 Å, b = 9.022 Å, c = 10.314 Å, α = 74.36°, β = 83.63° and γ = 70.85° (Johnston et al., Acta Crystallographica E, 2007; COD 2215298). The relaxed volume is 4.3% smaller. In the measured cell, the relaxed fractional coordinates put every atom but H within 0.09 Å of its measured place, and every H within 0.25 Å. A measured place of H is often rough, above all where it was found with X-rays, which hardly see H and put it too near the atom that it is bonded to."], "notes_on_the_results": {"notes": ["DFT reaches this structure both by itself and after a learned potential has taken the relaxation's first steps. No distortion of lower symmetry was looked for, except any that an order of spins or orbitals brings, so the crystal may be unstable against one.", "The strongest bonds, judged by their lengths, form separate C₁₅H₁₄ON₂ and CH₃ON groups, and the shortest contact between those is H–O at 1.85 Å. Between atoms other than H it is O–N at 2.87 Å.", "No moments survive from a start with parallel spins.", "The band gap is indirect, from the zone-boundary point k = (0, 0, 0.5) to Γ. The least direct gap lies at Γ. Here k is in the reciprocal axes of the conventional cell."]}, "run_times": {"relaxation_and_ground_state": ["The learned potential PET-MAD, first guess at the structure, which DFT may not use (76 atoms): 72 s on 4 vCPUs (AMD EPYC).", "r²SCAN+rVV10 single point, 2 runs (76 atoms, spin-polarised): 22 s (12 k-points) and 37 s (18 k-points) on 16 vCPUs (Intel Xeon).", "r²SCAN+rVV10 relaxation, 3 runs (76 atoms): from 27 s (12 k-points, 14 steps) to 67 s (75 k-points, 2 steps) on 16 vCPUs, summing to 2.0 min.", "r²SCAN+rVV10 single point with band energies, 2 runs (76 atoms, 18 k-points): 12 s (bands at 37 k-points) and 83 s (bands at 95 k-points) on 16 vCPUs.", "Together these used 78 vCPU-minutes."]}}